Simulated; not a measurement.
{"formula": "K3CuP2S7", "space_group": "P2_1/c", "property": "electric field gradients and quadrupole couplings", "method": {"name": "r²SCAN+rVV10", "program": "dft", "known_error": "In our tests on 74 crystals, 83 quadrupole couplings of various elements lay typically 10% from the measured ones, and within 25% four times in five, though small ones can be far off."}, "notes": ["The gradients are for atoms at rest. Vzz is the tensor's principal value of largest size. A coupling is the size of eQVzz/h, for the isotope's tabulated quadrupole moment Q (Stone, IAEA, INDC(NDS)-0833, 2021). A site's number counts its element's sites in the structure's order.", "The remaining notes are on the crystal's structure and ground state.", "r²SCAN+rVV10 puts Cu's and Ag's filled d levels too high, so such a compound's gap is typically 0.6 to 1.1 eV too narrow, and can close."], "caution": "Some of these results are doubtful; see the notes after them.", "values": {"sites": {"K1": {"Vzz_1e21_V_per_m2": -1.18, "asymmetry": 0.38, "isotope": "39K", "quadrupole_coupling_size_MHz": 1.72, "highest_NQR_line_MHz": 0.879}, "K2": {"Vzz_1e21_V_per_m2": -0.68, "asymmetry": 0.69, "isotope": "39K", "quadrupole_coupling_size_MHz": 0.992, "highest_NQR_line_MHz": 0.535}, "K3": {"Vzz_1e21_V_per_m2": 0.99, "asymmetry": 0.82, "isotope": "39K", "quadrupole_coupling_size_MHz": 1.44, "highest_NQR_line_MHz": 0.797}, "Cu": {"Vzz_1e21_V_per_m2": 8.8, "asymmetry": 0.01, "Vzz_axis": "at 89° to its shortest bond (to S)", "isotope": "63Cu", "quadrupole_coupling_size_MHz": 46.8, "highest_NQR_line_MHz": 23.4}, "P1": {"Vzz_1e21_V_per_m2": 3.6, "asymmetry": 0.62}, "P2": {"Vzz_1e21_V_per_m2": 4.25, "asymmetry": 0.44}, "S1": {"Vzz_1e21_V_per_m2": 18.5, "asymmetry": 0.14, "isotope": "33S", "quadrupole_coupling_size_MHz": 31.1, "highest_NQR_line_MHz": 15.6}, "S2": {"Vzz_1e21_V_per_m2": 17.8, "asymmetry": 0.32, "isotope": "33S", "quadrupole_coupling_size_MHz": 29.9, "highest_NQR_line_MHz": 15.2}, "S3": {"Vzz_1e21_V_per_m2": -19.4, "asymmetry": 0.59, "isotope": "33S", "quadrupole_coupling_size_MHz": 32.5, "highest_NQR_line_MHz": 17.2}, "S4": {"Vzz_1e21_V_per_m2": 19.1, "asymmetry": 0.06, "isotope": "33S", "quadrupole_coupling_size_MHz": 32.0, "highest_NQR_line_MHz": 16.0}, "S5": {"Vzz_1e21_V_per_m2": 17.6, "asymmetry": 0.38, "isotope": "33S", "quadrupole_coupling_size_MHz": 29.6, "highest_NQR_line_MHz": 15.1}, "S6": {"Vzz_1e21_V_per_m2": 19.3, "asymmetry": 0.1, "isotope": "33S", "quadrupole_coupling_size_MHz": 32.3, "highest_NQR_line_MHz": 16.2}, "S7": {"Vzz_1e21_V_per_m2": 18.6, "asymmetry": 0.36, "isotope": "33S", "quadrupole_coupling_size_MHz": 31.1, "highest_NQR_line_MHz": 15.9}}}, "structure": {"cell": {"a": 15.021, "b": 6.671, "c": 12.943, "beta": 99.42}, "sites": [["K", "4e", 0.0274, 0.2227, 0.4042], ["K", "4e", 0.1972, 0.7366, 0.8175], ["K", "4e", 0.4276, 0.133, 0.8399], ["Cu", "4e", 0.3033, 0.5186, 0.0643], ["P", "4e", 0.146, 0.2404, 0.6702], ["P", "4e", 0.3385, -0.0012, 0.1148], ["S", "4e", 0.0123, 0.1949, 0.1492], ["S", "4e", 0.1635, 0.5205, 0.0919], ["S", "4e", 0.1918, 0.0147, 0.0854], ["S", "4e", 0.209, 0.2354, 0.8183], ["S", "4e", 0.3615, 0.7052, 0.5042], ["S", "4e", 0.3848, 0.5991, 0.7592], ["S", "4e", 0.3957, 0.2366, 0.581]], "relaxed_in": "r²SCAN+rVV10", "starting_structure": "a calculated one from the Materials Project"}, "ground_state": {"method": "r²SCAN+rVV10", "program": "dft", "energy_above_hull_meV_per_atom": 0, "magnetic_order": "none"}, "notes_on_the_results": {"notes": ["Among the atoms of Cu, Vzz lies along 2 different directions.", "By Löwdin's projections, Cu's d orbitals hold 9.79 electrons, and dxy + dx²−y² − (dxz + dyz)/2 − dz² is −0.08, with z along the axis of Vzz. These counts move charge from anions to cations, so they compare only between sites with like neighbours, and to about 0.03 electron. A positive imbalance makes Vzz more positive, but uneven p orbitals, which aren't counted, often outweigh it.", "Where the asymmetry is near 1, Vzz's sign and axis say little."]}, "run_times": {"this_property": ["r²SCAN+rVV10 single point with electric field gradients (52 atoms, 36 k-points): 40 s on 16 vCPUs (AMD EPYC).", "r²SCAN+rVV10 single point (52 atoms, 36 k-points): 62 s on 16 vCPUs (AMD EPYC).", "Together these used 27 vCPU-minutes."]}}